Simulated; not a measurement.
{"formula": "Sr2Ag4ZnIn3", "space_group": "P-4m2", "property": "Bader charges", "method": {"name": "r²SCAN, with Bader's analysis of the density", "program": "our DFT code", "known_error": "In our tests on over 100 crystals, our DFT code's and VASP's mean charges of an element differed by 0.01 e in the median, and by about 0.3 e at most, in perchlorates, where our DFT code's match a calculation with all the electrons."}, "notes": ["Sites are numbered by element in the order of the structure's list, and are given only where an element's atoms differ by 0.05 e or more.", "A Bader charge is not an oxidation state: in a salt it's usually smaller, and in an alloy it also counts how the atoms share the space.", "Our own script averages the atoms' charges, and gives any maximum of the density on a bond between two like atoms of a non-metal or metalloid to those atoms.", "Electrons between the atoms, as in an electride, count as an atom's unless the density has a maximum there."], "values": {"mean_charges_e": {"Sr": 1.42, "Ag": -0.67, "Zn": -0.02, "In": -0.05}, "charges_of_unlike_sites_e": {"Ag1": -0.56, "Ag2": -0.55, "Ag3": -0.79, "In1": 0.01, "In2": -0.08}, "mean_basin_volumes_Å3": {"Sr": 21.0, "Ag": 26.2, "Zn": 20.4, "In": 26.3}}, "structure": {"cell": {"a": 4.653, "c": 11.375}, "sites": [["Sr", "2g", 0, 0.5, 0.2528], ["Ag", "1a", 0, 0, 0], ["Ag", "1b", 0.5, 0.5, 0], ["Ag", "2g", 0, 0.5, 0.6262], ["Zn", "1c", 0.5, 0.5, 0.5], ["In", "1d", 0, 0, 0.5], ["In", "2g", 0, 0.5, 0.8668]], "relaxed_in": "r²SCAN", "starting_structure": "a calculated one from the Alexandria database"}, "ground_state": {"method": "r²SCAN", "program": "our DFT code", "energy_above_hull_meV_per_atom": 68, "magnetic_order": "none"}, "run_times": {"this_property": ["Our DFT code, r²SCAN single point with Bader charges (10 atoms, 384 k-points): 46 s on 4 vCPUs (Intel Xeon)."]}}